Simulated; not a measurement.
{"formula": "LiPb2Br6", "space_group": "Pnnm", "property": "optical response and colour of a metal", "method": {"name": "r²SCAN+rVV10", "program": "dft", "known_error": "In our tests on 21 metals, its reflectance near 633 nm missed the measured one by 4 percentage points in the median, but by 19 to 28 in copper, TiN and AuAl₂, and in an earlier test by 38 in VN."}, "notes": ["The spectrum is that of independent particles, without local fields or spin–orbit coupling. The free electrons' damping isn't calculated, but taken as 0.1 eV. The transitions between bands are smeared by 0.1 eV, and their lifetimes, which would smooth peaks and dips, are left out.", "A reflectance is a flat surface's at normal incidence, and the colour is that of its mirror reflection in daylight. They and ε are means over polarisations. The film is free-standing and has that mean ε, and the sunlight is AM1.5G. The sphere is far smaller than the wavelength, and a value for a range is a mean over photon energy. The dip is the lowest clear local minimum from 390 to 750 nm, and its place is only rough.", "The lowest plasmon is taken as the first energy at which ε₁ rises through zero with an ε₂ under 2, or under 5 if that zero is sharp. The strongest peak of energy loss can lie far higher."], "caution": "The crystal's structure or ground state is in some doubt; see the notes after the results.", "structure": {"cell": {"a": 6.569, "b": 7.1, "c": 12.211}, "sites": [["Li", "2a", 0, 0, 0], ["Pb", "4f", 0, 0.5, 0.1724], ["Br", "4g", 0.242, 0.3125, 0], ["Br", "8h", 0.2503, 0.8375, 0.1525]], "relaxed_in": "r²SCAN+rVV10", "starting_structure": "a calculated one from the Alexandria database"}, "values": {"unscreened_plasma_energy_of_free_electrons_eV": 1.36, "least_unscreened_plasma_energy_over_polarisations_eV": 1.07, "polarisation_of_plasmon_and_onset": "along c", "lowest_plasmon_eV": 0.74, "interband_onset_eV": null, "width_of_clear_window_above_plasmon_eV": 0.0, "reflectance_percent": {"450 nm": 12, "550 nm": 12, "633 nm": 13, "650 nm": 13}, "permittivity_at_633_nm": {"ε1": 3.9, "ε2": 1.6}, "dip_in_reflectance": {"wavelength_nm": 550, "reflectance_percent": 12}, "interband_ε2": {"0.5 eV": 4.1, "0.75 eV": 0.65, "1 eV": 1.8, "1.25 eV": 2.5, "1.5 eV": 2.0, "2 eV": 1.6, "3 eV": 0.85, "5 eV": 5.6}, "colour_CIELAB": {"L*": 42, "a*": 2, "b*": -1, "C*": 2}, "sunlight_absorbed_by_an_opaque_piece_percent": 85, "daylight_through_a_10_nm_film_percent": 84, "width_of_hyperbolic_range_eV": 0.09, "absorption_of_a_small_sphere_in_water_um2_per_um3": {"400 to 700 nm": 5.3, "700 to 1350 nm": 5.7}, "mean_interband_ε2_from_800_to_2500_nm": 1.8}, "ground_state": {"method": "r²SCAN+rVV10", "program": "dft", "energy_above_hull_meV_per_atom": 84, "magnetic_order": "none"}, "notes_on_the_results": {"notes": ["The free electrons' plasma energy is 1.36 eV (1.1 along a, 1.3 along b and 1.7 along c). The plasmon is given for light polarised along c, where the crystal conducts best. With the transitions between bands, the lowest plasmon lies at 0.74 eV, where that polarisation's ε₁ rises through zero and ε₂, with the free electrons' part, is 1.8. By axis, the lowest plasmons are: 0.58 eV along a, 0.76 eV along b and 0.74 eV along c.", "Up to 8 eV, the mean ε₂ of the transitions between bands has local peaks of 2.6 at 1.2 eV, 4.2 at 4.4 eV and 8.7 at 5.6 eV. For light polarised along c, the ε₂ of the transitions between bands is already over 1 at 0.3 eV, the lowest energy that is looked at, so no onset is given. But it falls under 1 higher up. Counting only energies below 5 eV, it stays there longest from 2.46 eV, and that stretch ends at 4.05 eV. It is over 1 at the plasmon, so no clear window, in which it would stay under 1, opens there.", "At 633 nm, depending on the polarisation, it reflects 16% along a, 11% along b and 12% along c, a contrast of 5 points.", "Between 0.5 and 5 eV, a small sphere of it in water absorbs with its most prominent peak at 0.66 eV, where its cross-section for each volume is 28 μm² per μm³ and ε is −3.4 + 1.2i for the polarisation that absorbs most. The sphere's plasmon needs ε₁ near −3.5 and a small ε₂.", "From 0.64 eV to 0.73 eV the crystal is hyperbolic: ε₁ is negative for one polarisation and positive for another, and in both larger in size than ε₂. The loss matters least at 0.68 eV, where ε is 2.0 + 0.79i along a, −2.6 + 1.0i along b and −1.6 + 2.0i along c. Its lower end is set by the positive ε₁, and just beyond it ε is 1.0 + 1.1i along a. Its upper end is set by the negative ε₁, and just beyond it ε is −0.58 + 0.73i along b.", "The remaining notes are on the crystal's structure and ground state.", "In our runs, under 1% of the halogen-rich crystals that began from a measured structure were metals without moments. So the real crystal may distort, split its valences or take moments, and have a gap, though HSE06 seldom opened one in such a metal's own structure."]}, "run_times": {"this_property": ["r²SCAN+rVV10 single point with independent-particle optics (18 atoms, 108 k-points, 226 bands, k·p interpolation between the k-points): 85 s on 16 vCPUs (Intel Xeon)."]}}